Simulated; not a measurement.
{"formula": "Y2TiO5", "space_group": "Pnma", "property": "point defect", "of": {"defect": "F on O's site", "site": ["O", "4c", 0.4944, 0.25, 0.1052]}, "method": {"name": "HSE06 supercell at one k-point, with the atoms held where r²SCAN left them after a search in PBEsol, and corrected for its size", "program": "VASP 6.6.1, with our DFT code for the band gap and the permittivities, and pydefect 0.10.1 for the correction", "known_error": "Twenty donors' levels were 0.13 eV from measured ones on average, but the eight deeper than 0.1 eV were 0.3 off and the worst 1.2."}, "notes": ["Charges from +1 to −1 were calculated, in a supercell of 96 atoms whose images lie 10.3 Å apart. There, at one mean-value k-point, away from Γ, VASP relaxed ten defect structures with PBEsol, and then, with r²SCAN, the best at each charge that the defect held. A relaxation stops, often at its first step in the second functional, once it is predicted to gain under 4 meV more in the first or 8 meV in the second, and that gain is counted. One that runs out of steps may have up to 50 meV left. The size correction (after Kumagai and Oba) uses a static permittivity of 12.9 to 17.0 by axis. Of three sites it is on the one that is lowest at a charge of +1, by 0.26 and 0.66 eV in PBEsol. Its other charges were started only there, and on another site its levels may differ. Of the five sites that O has, only three were calculated.", "Only the nearest neighbours are listed, so longer bonds may be left out.", "In such a compound of Ti, HSE06's gap may be too wide as well as too narrow, and the levels' depths err with it.", "The remaining notes are on the crystal's structure and ground state.", "In a wide-gap oxide of Ti, V, Nb, Ta, Mo or W, the gap in r²SCAN is typically 0 to 15% below the measured edge of absorption, by our tests."], "caution": "Some of these results are doubtful; see the notes after them.", "structure": {"cell": {"a": 10.34, "b": 3.687, "c": 11.242}, "sites": [["Y", "4c", 0.1158, 0.25, 0.2232], ["Y", "4c", 0.1363, 0.25, 0.5563], ["Ti", "4c", 0.1735, 0.25, 0.8809], ["O", "4c", 0.0063, 0.25, 0.846], ["O", "4c", 0.2248, 0.25, 0.0429], ["O", "4c", 0.256, 0.25, 0.7299], ["O", "4c", 0.2653, 0.25, 0.3836], ["O", "4c", 0.4944, 0.25, 0.1052]], "relaxed_in": "r²SCAN", "starting_structure": "a calculated one from the Materials Project"}, "values": {"host_band_gap_eV": 5.19, "stable_charges": [1, 0], "further_charges_may_be_stable": true, "transition_levels": [{"charges": "+1/0", "above_valence_band_eV": 4.44, "below_conduction_band_eV": 0.74}]}, "ground_state": {"method": "r²SCAN", "program": "our DFT code", "energy_above_hull_meV_per_atom": 0, "magnetic_order": "none"}, "notes_on_the_results": {"notes": ["VASP then ran HSE06 on two of the defect's structures and on the perfect cell, with the atoms held. Those are the states that were stable in r²SCAN or might become so, and the hybrid hasn't tested any other charge. The valence-band top is the perfect cell's highest level, moved by r²SCAN's step from its k-point to the true top, and the gap of 5.2 eV is HSE06's by our DFT code.", "As the Fermi level rises through the gap, the defect's charge goes from +1 to 0. (+1/0) lies 4.44 eV above the valence-band top and 0.74 eV below the conduction-band bottom. No negative state was found to be stable in the gap (but no starting structure put a second electron into the first one's distortion).", "Counting from the valence-band top, the study from r²SCAN's energies, in the same gap, has (+1/0) at 4.31 eV. That study's energy at a charge of 0 isn't plain r²SCAN's, whose self-interaction tends to spread a carrier. The trapped electron's energy is taken from its orbital, as calculated in the same structure without that carrier.", "At a charge of +1, it has 4 Y at 2.41 to 2.53 Å and 2 O at 2.71 to 2.78 Å, where O had 4 Y at 2.30 to 2.35 Å and 2 O at 2.80 to 2.87 Å. At a charge of 0, with one unpaired electron and 92% of the atoms' spin on one Ti, it has 4 Y at 2.42 to 2.55 Å and 2 O at 2.69 to 2.76 Å, where O had 4 Y at 2.30 to 2.35 Å and 2 O at 2.80 to 2.87 Å.", "At a charge of 0, HSE06 leaves a force of 0.7 eV/Å, net of any in the perfect cell, on an atom, so that state might gain up to some tenths of an eV by relaxing. With self-interaction taken out, the study in r²SCAN traps an electron 0.88 eV from the conduction-band bottom, at a charge of 0. Methods can differ by half an eV or more on such a carrier, even on one structure.", "At a charge of −1 the extra electrons spread widely from each of the search's usual starting structures that settled in PBEsol, whose conduction band lies too low. So four distorted starting structures were relaxed again at a k-point where that band lies 0.20 eV higher. None gave a settled structure with those electrons localised in the gap. A DX centre isn't ruled out."]}, "run_times": {"this_property": ["Our DFT code, r²SCAN single point (32 atoms, 24 k-points): 18 s on 4 vCPUs (AMD EPYC).", "Our DFT code, HSE06 single point with band energies (32 atoms, 12 k-points, bands at 3 k-points): 1.8 min on 16 vCPUs (AMD EPYC).", "Our DFT code, r²SCAN single point with band energies (32 atoms, 48 k-points, bands at 4 k-points): 40 s on 4 vCPUs (AMD EPYC).", "Our DFT code, r²SCAN DFPT Γ-point phonons, permittivity and Born charges with their ground state (32 atoms, 24 k-points, further k-points of its own for the field's response): 83 s on 16 vCPUs (AMD EPYC).", "pydefect, finite-size charge corrections, 15 runs: 2 to 6 s each on 4 vCPUs, summing to 51 s.", "Its runs, timed or not, include those on the perfect crystal, and the semilocal search for the defect's structures."]}}